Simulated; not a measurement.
{"material": "amorphous Nb₀.₉Sc₀.₁O₂.₄ on 4H-SiC", "family": "amorphous insulators on GaN and silicon carbide", "design": {"channel": "4H-SiC", "host": "Nb", "guest": "Sc", "share": 0.1, "nitrogen": 0}, "what": "one cell of amorphous Nb₀.₉Sc₀.₁O₂.₄", "formula": "Nb27Sc3O72", "method": "Quenched from the melt with the learned potential PET-MAD, which also gave the vibrations, and relaxed with its cell in r²SCAN (our DFT code). The gap with vibrations is from one snapshot, so its difference from the gap at rest is noisy. A gap is at Γ. It passes over one filled level for every 20 anions, and up to as many empty ones that are spread over fewer than ten atoms. The number of empty levels that are passed over is 0 in r²SCAN, 0 in HSE06, and in dielectric-dependent PBE0 0 at rest and 1 in the snapshot. So those four gaps may not all end on the same level. With no empty level passed over in each, and the same filled ones, the gaps would be 3.57, 4.60, 5.25 and 4.78 eV. Our DFT code is version 0.2.0, and VASP is version 6.6.1, in our patched build r10. PET-MAD gives forces in two ways, as the gradient of its energy and by a quicker direct prediction, which needn't agree with it. This cell was quenched with the gradient, and the glasses in the method's own check against measurements with the direct forces. The optical permittivity is from r²SCAN in VASP.", "check_against_measurements": {"summary": "Barriers for holes were compared with 18 photoemission values from three groups, mostly of simple oxides on GaN. A change of insulator within one group's values was 0.63 eV off, against 1.03 eV for predicting no change, but among the metal oxides alone it was hardly better than predicting no change. Barriers for electrons failed the same check (1.6 eV off, no better than no change), and oxynitrides, the interface's own dipole and the other properties are unchecked.", "properties": {"barrier for holes": {"bar": "missed, with an error in a change of 0.63 eV, where 0.5 was allowed and predicting no change gives 1.03", "least_change_taken_as_resolved": "0.65 eV"}}, "failed": {"barrier for electrons": "an error in a change of 1.63 eV, against a bar of 0.50 and 1.60 for predicting no change"}}, "known_limit": "Against 12 measured cases on GaN and SiC, ten of this method's conduction edges were within about 0.8 eV, as often high as low. MgO's was about 3 eV too low, and that of an oxide of Al and Ti 1.5 eV too high. So a change in the barrier for electrons between insulators was no better than predicting none.", "caveats": ["By our own rule, a cell is partly crystallised if its cations' strongest Bragg peak is over half a perfect crystal's. Glassy ones have 0.15 to 0.4 of it, and some lie between.", "The hybrid's gaps of these glasses can miss those of real films by about 2 eV either way. Silica's is 9.9 eV against a measured 8.9 (Afanas'ev and Stesmans, 2000), and MgO's barriers on GaN are 2.3 eV for holes and 0.1 for electrons, against a measured 1.2 and 2.8 (Supardan and colleagues, 2019)."], "quench_ps": 13.8, "partly_crystallised": false, "density_g_cm3": 3.898, "optical_permittivity_zz": 4.216, "gap_ev": {"r2scan": 3.572, "hse06": 4.602, "dielectric_dependent_pbe0": 5.251, "dielectric_dependent_pbe0_with_vibrations": 4.957}, "cations": {"Nb": {"anions_around": 5.556, "median_bond_angstrom": 1.952}, "Sc": {"anions_around": 5.667, "median_bond_angstrom": 2.106}}, "largest_force_left_ev_angstrom": 0.052, "structure_from_learned_potential": {"lattice_angstrom": [[11.904, 0.0, 0.0], [0.0, 11.904, 0.0], [0.0, 0.0, 11.904]], "sites_fractional": [["O", 0.83, 0.826, 0.4139], ["Nb", 0.6266, 0.74, 0.8558], ["Nb", 0.2168, 0.3893, 0.6052], ["Nb", 0.8627, 0.1151, 0.484], ["O", 0.2649, 0.265, 0.1097], ["O", 0.0427, 0.14, 0.7446], ["O", 0.502, 0.9472, 0.66], ["Nb", 0.3605, 0.6212, 0.7575], ["Nb", 0.7894, 0.1758, 0.9563], ["O", 0.6169, 0.9021, 0.8842], ["O", 0.3542, 0.8554, 0.5184], ["O", 0.8097, 0.0447, 0.346], ["Nb", 0.3428, 0.9146, 0.6737], ["Nb", 0.7888, 0.5885, 0.6942], ["O", 0.146, 0.651, 0.1773], ["O", 0.4662, 0.4854, 0.7629], ["O", 0.3845, 0.6423, 0.1331], ["O", 0.0951, 0.3693, 0.7412], ["Nb", 0.6421, 0.8906, 0.6022], ["O", 0.2773, 0.8195, 0.0844], ["Nb", 0.6509, 0.9593, 0.0261], ["Nb", 0.878, 0.3691, 0.2005], ["O", 0.6755, 0.3211, 0.8964], ["O", 0.8672, 0.6381, 0.5577], ["O", 0.9353, 0.2179, 0.3888], ["O", 0.8662, 0.4996, 0.1241], ["O", 0.7294, 0.6173, 0.846], ["O", 0.7282, 0.347, 0.2662], ["O", 0.9383, 0.6804, 0.7631], ["Nb", 0.7978, 0.6605, 0.097], ["O", 0.0979, 0.2638, 0.5266], ["O", 0.9608, 0.1398, 0.9597], ["Nb", 0.8199, 0.9091, 0.2719], ["O", 0.1624, 0.4294, 0.2614], ["O", 0.4408, 0.6207, 0.5584], ["O", 0.3404, 0.6217, 0.9037], ["O", 0.5848, 0.4105, 0.4484], ["Nb", 0.9867, 0.0016, 0.0328], ["O", 0.4577, 0.7858, 0.2966], ["O", 0.8127, 0.2612, 0.0813], ["O", 0.1184, 0.0413, 0.0974], ["O", 0.7121, 0.7914, 0.705], ["Nb", 0.3243, 0.1306, 0.9065], ["O", 0.1485, 0.4486, 0.4682], ["O", 0.9923, 0.0567, 0.5373], ["O", 0.3306, 0.9891, 0.2562], ["Nb", 0.0428, 0.279, 0.8508], ["O", 0.362, 0.3883, 0.5633], ["O", 0.2462, 0.2291, 0.6648], ["Nb", 0.0748, 0.3147, 0.3679], ["O", 0.5069, 0.9187, 0.088], ["O", 0.2882, 0.6654, 0.3907], ["Sc", 0.2391, 0.1144, 0.1873], ["O", 0.8122, 0.0139, 0.01], ["O", 0.5827, 0.8067, 0.4901], ["O", 0.2976, 0.7758, 0.724], ["O", 0.7377, 0.5792, 0.3622], ["O", 0.6576, 0.5655, 0.6246], ["O", 0.7375, 0.7783, 0.0134], ["Nb", 0.2359, 0.6601, 0.0573], ["O", 0.6942, 0.9199, 0.1883], ["O", 0.9322, 0.6604, 0.0047], ["O", 0.3427, 0.0741, 0.0436], ["O", 0.9456, 0.4247, 0.3341], ["O", 0.2188, 0.9981, 0.6169], ["Nb", 0.5084, 0.5621, 0.0862], ["Nb", 0.391, 0.8707, 0.1814], ["Nb", 0.5325, 0.3621, 0.8527], ["O", 0.8805, 0.2887, 0.8463], ["O", 0.1857, 0.1945, 0.8977], ["O", 0.8261, 0.4393, 0.7074], ["Nb", 0.1607, 0.374, 0.1086], ["O", 0.2469, 0.5283, 0.6907], ["O", 0.7384, 0.005, 0.5542], ["Nb", 0.8639, 0.6715, 0.408], ["O", 0.1454, 0.6901, 0.9207], ["Nb", 0.7564, 0.285, 0.7234], ["O", 0.3346, 0.0057, 0.8112], ["O", 0.7426, 0.1449, 0.7941], ["Nb", 0.0008, 0.7331, 0.8897], ["O", 0.0108, 0.6566, 0.3741], ["O", 0.94, 0.9325, 0.1739], ["Nb", 0.6386, 0.4625, 0.318], ["O", 0.8389, 0.7313, 0.2262], ["O", 0.4932, 0.4395, 0.9888], ["O", 0.061, 0.3681, 0.9795], ["O", 0.6646, 0.5809, 0.138], ["O", 0.0049, 0.8922, 0.9195], ["O", 0.0217, 0.2946, 0.184], ["Sc", 0.1551, 0.5805, 0.3414], ["O", 0.2377, 0.4949, 0.0481], ["O", 0.5071, 0.4815, 0.2328], ["O", 0.5058, 0.7127, 0.7652], ["Nb", 0.4149, 0.733, 0.4495], ["Sc", 0.517, 0.467, 0.5918], ["Nb", 0.1297, 0.132, 0.621], ["O", 0.171, 0.2025, 0.3194], ["O", 0.6052, 0.336, 0.6954], ["O", 0.4389, 0.2389, 0.8645], ["O", 0.6349, 0.1113, 0.0026], ["O", 0.5468, 0.6762, 0.9806], ["O", 0.8053, 0.2307, 0.5846]]}, "structure_after_r2scan": {"lattice_angstrom": [[11.781, -0.386, -0.22], [-0.386, 11.542, 0.311], [-0.22, 0.311, 11.914]], "sites_fractional": [["O", 0.8283, 0.8473, 0.41], ["Nb", 0.6353, 0.7287, 0.8604], ["Nb", 0.2216, 0.3734, 0.6025], ["Nb", 0.8364, 0.1325, 0.4853], ["O", 0.2618, 0.2611, 0.1168], ["O", 0.0289, 0.1299, 0.7586], ["O", 0.481, 0.9592, 0.6677], ["Nb", 0.3647, 0.6141, 0.7561], ["Nb", 0.7939, 0.1917, 0.9581], ["O", 0.6262, 0.9041, 0.8649], ["O", 0.3393, 0.8614, 0.5122], ["O", 0.7664, 0.0694, 0.3479], ["Nb", 0.3221, 0.9095, 0.6683], ["Nb", 0.7949, 0.615, 0.6835], ["O", 0.142, 0.5744, 0.1455], ["O", 0.4772, 0.4884, 0.7577], ["O", 0.4103, 0.667, 0.1228], ["O", 0.0919, 0.3608, 0.7253], ["Nb", 0.6258, 0.9042, 0.6283], ["O", 0.2572, 0.7968, 0.1108], ["Nb", 0.6444, 0.9614, 0.0092], ["Nb", 0.8782, 0.3572, 0.2283], ["O", 0.6886, 0.3317, 0.8892], ["O", 0.892, 0.6691, 0.5599], ["O", 0.9293, 0.2326, 0.366], ["O", 0.8095, 0.4907, 0.1636], ["O", 0.7319, 0.6119, 0.8355], ["O", 0.7381, 0.3338, 0.3153], ["O", 0.936, 0.7046, 0.7764], ["Nb", 0.7772, 0.6618, 0.1182], ["O", 0.1081, 0.2433, 0.5205], ["O", 0.9716, 0.1593, 0.9766], ["Nb", 0.8011, 0.939, 0.2756], ["O", 0.2012, 0.4059, 0.2791], ["O", 0.4274, 0.6245, 0.5656], ["O", 0.3318, 0.614, 0.9035], ["O", 0.5652, 0.4596, 0.4208], ["Nb", 0.9864, 0.0131, 0.0479], ["O", 0.4784, 0.7782, 0.3099], ["O", 0.8161, 0.2657, 0.0919], ["O", 0.1315, 0.0257, 0.1], ["O", 0.7173, 0.7941, 0.7087], ["Nb", 0.3215, 0.1239, 0.8898], ["O", 0.1524, 0.4432, 0.4707], ["O", 0.9615, 0.0652, 0.5386], ["O", 0.3561, 0.9687, 0.2431], ["Nb", 0.0543, 0.2862, 0.8556], ["O", 0.3682, 0.375, 0.5647], ["O", 0.2396, 0.2077, 0.6769], ["Nb", 0.0951, 0.2933, 0.3603], ["O", 0.4971, 0.8974, 0.0602], ["O", 0.2788, 0.6681, 0.3744], ["Sc", 0.2611, 0.0988, 0.1859], ["O", 0.8086, 0.022, 0.0049], ["O", 0.5697, 0.8255, 0.5138], ["O", 0.2871, 0.7594, 0.7162], ["O", 0.7679, 0.5787, 0.3647], ["O", 0.6641, 0.5851, 0.6049], ["O", 0.7217, 0.7756, 0.012], ["Nb", 0.249, 0.6472, 0.0504], ["O", 0.681, 0.9238, 0.1766], ["O", 0.9047, 0.6426, 0.0201], ["O", 0.3528, 0.0827, 0.0322], ["O", 0.985, 0.4463, 0.3134], ["O", 0.1825, 0.9755, 0.6179], ["Nb", 0.4849, 0.5286, 0.0826], ["Nb", 0.4054, 0.8419, 0.1785], ["Nb", 0.5381, 0.3569, 0.8445], ["O", 0.8912, 0.3066, 0.8525], ["O", 0.19, 0.1992, 0.8999], ["O", 0.8362, 0.4627, 0.7032], ["Nb", 0.1746, 0.3804, 0.1167], ["O", 0.2549, 0.511, 0.6912], ["O", 0.7222, 0.0269, 0.5653], ["Nb", 0.8792, 0.6929, 0.4057], ["O", 0.1383, 0.6907, 0.9313], ["Nb", 0.7644, 0.3032, 0.7194], ["O", 0.306, 0.9874, 0.8103], ["O", 0.7518, 0.1557, 0.792], ["Nb", 0.9896, 0.73, 0.9148], ["O", 0.0221, 0.6789, 0.361], ["O", 0.9311, 0.9891, 0.1979], ["Nb", 0.6523, 0.4665, 0.3004], ["O", 0.8406, 0.7577, 0.2216], ["O", 0.4841, 0.4037, 0.976], ["O", 0.1018, 0.3938, 0.9669], ["O", 0.6309, 0.6071, 0.1775], ["O", 0.9874, 0.8883, 0.9512], ["O", 0.0306, 0.3033, 0.1778], ["Sc", 0.1395, 0.5632, 0.3321], ["O", 0.3137, 0.4857, 0.0783], ["O", 0.5285, 0.4182, 0.1959], ["O", 0.5048, 0.7232, 0.7673], ["Nb", 0.4017, 0.7379, 0.4504], ["Sc", 0.5213, 0.4753, 0.5822], ["Nb", 0.1085, 0.1139, 0.6347], ["O", 0.1718, 0.173, 0.3163], ["O", 0.6132, 0.3446, 0.683], ["O", 0.4469, 0.2204, 0.831], ["O", 0.6309, 0.1186, 0.9888], ["O", 0.5632, 0.6191, 0.9684], ["O", 0.81, 0.2574, 0.5767]]}, "run_times": ["r²SCAN and HSE06 on the channel's crystal in our DFT code (8 atoms): 8 s on 16 vCPUs (Intel Xeon).", "melt and quench of the insulator on the channel with PET-MAD, 10 runs (275 atoms): 909 to 4,362 s each on 16 vCPUs (AMD EPYC, Intel Xeon).", "r²SCAN relaxation of the stack in our DFT code, 10 runs (371 atoms): 316 to 991 s each on 16 vCPUs (Intel Xeon).", "melt, quench and vibrations of the glass with PET-MAD, on its energy's gradient, 6 runs (102 atoms): 2,711 to 4,503 s each on 4 vCPUs (AMD EPYC).", "r²SCAN relaxation of the glass in our DFT code, 6 runs (102 atoms): 198 to 515 s each on 16 vCPUs (AMD EPYC, Intel Xeon).", "levels of the glass in our DFT code, once with HSE06 and twice with dielectric-dependent PBE0, 6 runs (102 atoms): 291 to 435 s each on 16 vCPUs (AMD EPYC, Intel Xeon)."]}